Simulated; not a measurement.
{"series": "A molecule breaks one of a surface atom's bonds (the etchant: HI; the proton's relay: none; the atom's end groups: I; the atom's bonds to the solid: 3; the kind of bond: one to the solid)", "what_changes": "the surface and its site, and where an atom has unlike bonds the one that breaks", "about": "These values are gathered from the members' own records, and the series may have further members that aren't given here. A pair of members is compared in the methods that have both. The methods disagree on it if two put it in opposite orders, each by more than any stated margin, and it's otherwise too close to tell if one is within that margin. Signs are counted likewise. A percentage is null where the mean size is within the margin. Agreement between methods doesn't show that they're right.", "quantities": [{"quantity": "the adsorption energy, in eV", "methods_and_checks": [{"for": ["Ge(111), with one H on each top Ge atom; site 1; (*Ge)₃GeI; bond to *Ge (a back bond)"], "about": "Plane-wave PAW DFT on slabs in the DFT code, with no zero-point terms. A learned potential proposed the structures, r²SCAN+rVV10 converged them, and any other method is a single point on those. Where 17 saddles from the same search were set against experiments, mostly for small molecules on silicon and metals, r²SCAN+rVV10's energy from the gas was off by 0.38 eV on average (70% of their mean size), and too low in 16. Against seven measured activation energies of eliminations from silanes, halodisilanes and germanes in the gas, r²SCAN+rVV10 with zero-point terms was off by 0.18 eV on average (8%), and missed our mark on the changes between like reactions (0.28 eV off, or about 100% of their mean size). On those molecules ωB97M-V (7%) and CCSD(T) (5%) met our marks. The highest step of one atom's removal didn't predict the measured activation energies of eight whole etches of Si and SiO₂, and missed our mark. Three of those, all by halogens or their atoms, had a stage for which no path to a stable product was found, and the other five were off by 0.8 eV on average (about 80%). RPBE has no dispersion term, so can put a state that dispersion binds, as it does a large adsorbed molecule, far too high. The methods' agreement is therefore also counted without it."}, {"for": ["Si(100)-(2×1), with one I on each dimer atom; site 1; (*Si)₂(*SiI)SiI; bond to *SiI (a dimer bond)"], "about": "Plane-wave PAW DFT on slabs in the DFT code, with no zero-point terms. A learned potential proposed the structures, r²SCAN+rVV10 converged them, and any other method is a single point on those. Where 17 saddles from the same search were set against experiments, mostly for small molecules on silicon and metals, r²SCAN+rVV10's energy from the gas was off by 0.38 eV on average (70% of their mean size), and too low in 16. Against seven measured activation energies of eliminations from silanes, halodisilanes and germanes in the gas, r²SCAN+rVV10 with zero-point terms was off by 0.18 eV on average (8%), and missed our mark on the changes between like reactions (0.28 eV off, or about 100% of their mean size). On those molecules ωB97M-V (7%) and CCSD(T) (5%) met our marks. The highest step of one atom's removal didn't predict the measured activation energies of eight whole etches of Si and SiO₂, and missed our mark. Three of those, all by halogens or their atoms, had a stage for which no path to a stable product was found, and the other five were off by 0.8 eV on average (about 80%). RPBE has no dispersion term, so can put a state that dispersion binds, as it does a large adsorbed molecule, far too high. The methods' agreement is therefore also counted without it. A value “on a cluster” is a hybrid's on the slab, corrected to the named method on a cluster that is cut from it, and so isn't independent of that hybrid's."}], "members": [{"member": "Ge(111), with one H on each top Ge atom; site 1; (*Ge)₃GeI; bond to *Ge (a back bond)", "note": "Its own record lists a doubt.", "r²SCAN+rVV10": -0.23, "HSE06-D3(BJ)": -0.34, "rev-vdW-DF2": -0.22, "RPBE": 0.05}, {"member": "Si(100)-(2×1), with one I on each dimer atom; site 1; (*Si)₂(*SiI)SiI; bond to *SiI (a dimer bond)", "note": "Its own record lists a doubt. Its layer is crowded, and the value includes that strain or its relief.", "r²SCAN+rVV10": -0.23, "HSE06-D3(BJ)": -0.3, "rev-vdW-DF2": -0.21, "RPBE": 0.04, "ωB97M-V on a cluster": -0.24}], "agreement": {"margin": 0.03, "all methods but RPBE and ωB97M-V on a cluster": {"on_each_member's_sign": {"agree": 2, "disagree": 0}, "on_each_pair's_order": {"agree": 0, "disagree": 0, "too_close_to_tell": 1}}, "all methods": {"on_each_member's_sign": {"agree": 0, "disagree": 2}, "on_each_pair's_order": {"agree": 0, "disagree": 0, "too_close_to_tell": 1}}, "HSE06-D3(BJ) against r²SCAN+rVV10": {"on_each_member's_sign": {"agree": 2, "disagree": 0}, "on_each_pair's_order": {"agree": 0, "disagree": 0, "too_close_to_tell": 1}, "mean_difference": -0.09, "mean_absolute_difference_as_percent_of_the_mean_size": 39.1, "mean_absolute_difference_in_changes_between_members_as_percent_of_their_mean_size": null}, "rev-vdW-DF2 against r²SCAN+rVV10": {"on_each_member's_sign": {"agree": 2, "disagree": 0}, "on_each_pair's_order": {"agree": 0, "disagree": 0, "too_close_to_tell": 1}, "mean_difference": 0.015, "mean_absolute_difference_as_percent_of_the_mean_size": 6.5, "mean_absolute_difference_in_changes_between_members_as_percent_of_their_mean_size": null}, "RPBE against r²SCAN+rVV10": {"on_each_member's_sign": {"agree": 0, "disagree": 2}, "on_each_pair's_order": {"agree": 0, "disagree": 0, "too_close_to_tell": 1}, "mean_difference": 0.275, "mean_absolute_difference_as_percent_of_the_mean_size": 119.6, "mean_absolute_difference_in_changes_between_members_as_percent_of_their_mean_size": null}}}]}